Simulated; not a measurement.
{"formula": "LaNbPt2Sn2", "space_group": "Pmn2_1", "property": "orbital make-up of the electronic states", "method": {"name": "r²SCAN, with Löwdin's projections of the states", "program": "our DFT code", "known_error": "In our tests on 61 crystals, our DFT code and VASP agreed within 0.05 eV on a centre and 1 point on a share nine times in ten, but another choice of orbitals often changes a share by 10 to 60% of itself, and typically moves a centre by 0.1 eV, or by 0.3 for an early metal's d and 0.7 for a metal's p."}, "notes": ["Our DFT code projects the states on free atoms' orbitals, made orthogonal by Löwdin's method, and our own script averages over energy, so counts and shares are approximate.", "A shell's centre is the mean energy of the middle 80% of its filled states, over all its element's atoms, and its marks are the means around their 10% and 90% points. Its count includes its share of the bonds, so a formally empty shell has one too.", "Energies are from the valence-band top, and states are counted down to −12 eV, or −17 for La 5d, Nb 4d, Sn 5s and Sn 5p. A shell may have gaps between its marks, so its centre is a mean and needn't be a level. Weight in a distant band can pull a mark far out, and the centre too.", "The shares of the highest filled and the lowest empty state are means over any states that are degenerate with them. Those within 0.3 eV can differ, since a flatter band nearby can outweigh that state.", "The rest of the states lies in shells that aren't named, such as most elements' outer s, or in no orbital, as between the atoms. Most metals' empty p shells aren't projected on, so their neighbours' counts and shares take in part of that weight.", "The d shell of La is wide enough to take in part of the neighbours' states, so its weight in the filled states can be too high.", "The f shell of La is empty in the free atom, so its count is mixed in from other states, and its weight in the filled states depends much on the projection.", "These states are calculated without spin–orbit coupling, which would split Pt 5d and Sn 5p.", "The remaining notes are on the crystal's structure and ground state.", "In an intermetallic compound, boride, carbide or silicide of a transition metal, the gap in r²SCAN can be too wide as well as too narrow."], "structure": {"cell": {"a": 4.552, "b": 9.373, "c": 6.598}, "sites": [["La", "2a", 0, 0.1182, 0], ["Nb", "2a", 0, 0.6165, 0.001], ["Pt", "2a", 0, 0.3953, 0.7376], ["Pt", "2a", 0, 0.8356, 0.7768], ["Sn", "2a", 0, 0.1477, 0.5075], ["Sn", "2a", 0, 0.6182, 0.4841]], "relaxed_in": "r²SCAN", "starting_structure": "a calculated one from the Open Quantum Materials Database"}, "values": {"filled_shells": {"La 5d": {"electrons_per_atom": 2.3, "centre_eV": -2.33, "lower_mark_eV": -6.4, "upper_mark_eV": -0.5}, "La 4f": {"electrons_per_atom": 0.2, "centre_eV": -2.22, "lower_mark_eV": -4.7, "upper_mark_eV": -0.5}, "Nb 4d": {"electrons_per_atom": 4.1, "centre_eV": -2.57, "lower_mark_eV": -5.5, "upper_mark_eV": -0.6}, "Pt 5d": {"electrons_per_atom": 8.8, "centre_eV": -3.92, "lower_mark_eV": -5.0, "upper_mark_eV": -2.4}, "Sn 5s": {"electrons_per_atom": 1.4, "centre_eV": -7.59, "lower_mark_eV": -8.9, "upper_mark_eV": -2.9}, "Sn 5p": {"electrons_per_atom": 2.9, "centre_eV": -2.7, "lower_mark_eV": -5.5, "upper_mark_eV": -0.6}}, "shares_within_0.3_eV_of_the_valence_band_top_percent": {"Sn 5p": 41, "Nb 4d": 21, "La 5d": 16, "Pt 5d": 13, "La 4f": 2, "Sn 5s": 1, "the rest": 7}, "shares_within_0.3_eV_of_the_conduction_band_bottom_percent": {"Nb 4d": 59, "Pt 5d": 15, "Sn 5p": 12, "La 5d": 8, "Sn 5s": 1, "La 4f": 1, "the rest": 3}, "shares_of_the_highest_filled_state_percent": {"Sn 5p": 55, "Pt 5d": 17, "Nb 4d": 12, "La 5d": 6, "La 4f": 2, "the rest": 7}, "shares_of_the_lowest_empty_state_percent": {"Nb 4d": 75, "Pt 5d": 12, "Sn 5p": 8, "La 5d": 3, "Sn 5s": 1, "La 4f": 1, "the rest": 2}}, "ground_state": {"method": "r²SCAN", "program": "our DFT code", "energy_above_hull_meV_per_atom": 19, "magnetic_order": "none"}, "run_times": {"this_property": ["Our DFT code, r²SCAN single point with density of states (12 atoms, 105 k-points, 648-point k-mesh for the density of states): 54 s on 16 vCPUs (AMD EPYC)."]}}